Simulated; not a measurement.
{"formula": "Rh2CrSi", "space_group": "I4/mmm", "property": "magnetic ground state among collinear orders", "method": {"name": "r²SCAN", "program": "dft", "known_error": "On metals of V to Ni other than oxides and halides in our tests, it told rightly whether a magnet has a net moment or is an antiferromagnet in 82 of 96, made strong magnets' net moments 14% too large on average, and gave moments to 13 of 22 that have no magnetic order. Its competing phases and elements may have used any of our builds. Put on one zero, their energies agreed within 0.13 meV per atom in nine of ten, but about one magnetic run in fifty ended in another state."}, "notes": ["The moments are spins alone, and a site's is that within a sphere whose radius is about 0.4 of its atom's shortest bond.", "Plain r²SCAN's moments in the antiferromagnetic metals that we tested were about right where the measured ones are large, but 1 to 2 μB too high where those are about 2 μB or less. Plain r²SCAN also gives moments, small or large, to many metals that have no magnetic order."], "caution": "Some of these results are doubtful; see the notes after them.", "structure": {"cell": {"a": 3.898, "c": 6.868}, "sites": [["Rh", "4d", 0, 0.5, 0.25], ["Cr", "2a", 0, 0, 0], ["Si", "2b", 0, 0, 0.5]], "relaxed_in": "r²SCAN", "starting_structure": "a calculated one from the Alexandria database"}, "values": {"magnetic_order": "antiferromagnetic", "kind_of_order_is_decided_in_this_method": true, "net_moment_μB_per_formula_unit": 0.0, "site_moments_μB": {"Cr": [2.74, -2.74], "Si": [0.07, -0.07]}, "list_of_orders": [{"order": "the ground state's order (spins opposed in none of the Cr–Cr pairs at 3.89 Å, all at 4.40 Å and none at 6.85 Å)", "energy_meV_per_magnetic_atom": -174}, {"order": "spins opposed in half of the Cr–Cr pairs at 3.89 Å, 3/4 at 4.40 Å and none at 6.85 Å", "energy_meV_per_magnetic_atom": -125}, {"order": "spins opposed in half of the Cr–Cr pairs at 3.89 Å, half at 4.40 Å and none at 6.85 Å", "energy_meV_per_magnetic_atom": -107}, {"order": "spins opposed in half of the Cr–Cr pairs at 3.89 Å, half at 4.40 Å and all at 6.85 Å", "energy_meV_per_magnetic_atom": -107}, {"order": "spins opposed in all of the Cr–Cr pairs at 3.89 Å, half at 4.40 Å and none at 6.85 Å", "energy_meV_per_magnetic_atom": -80}, {"order": "parallel spins", "energy_meV_per_magnetic_atom": 0}]}, "ground_state": {"method": "r²SCAN", "program": "dft", "energy_above_hull_meV_per_atom": 0}, "notes_on_the_results": {"notes": ["By their coarse meshes of k-points, the list's energies can be several meV off.", "Spins are parallel out to 3.90 Å, and opposed in all of the Cr–Cr pairs at 4.40 Å and in none at 5.51 Å. The spins form alternating (001) layers, 3.4 Å apart.", "This is the lowest state found from nine collinear starts. The list's distances and energies, per Cr, are from rougher runs with fewer k-points, on the structure relaxed from parallel spins. With the two compared states relaxed and with the full k-points, this state lies 176 meV per Cr below parallel spins. The list leaves out further states, from −86 up."]}}